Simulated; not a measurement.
{"formula": "Nd6IrBr10", "space_group": "P-1", "property": "magnetic ground state among collinear orders", "method": {"name": "r²SCAN+rVV10", "program": "our DFT code", "known_error": "On insulators without a U in our tests, it told rightly whether a magnet has a net moment or is an antiferromagnet in 124 of 135, missed measured ordered moments by 0.4 μB on average, and gave an order to 9 of 22 that really have none. Its competing phases and elements may have used any of our builds. Put on one zero, their energies agreed within 0.13 meV per atom in nine of ten, but about one magnetic run in fifty ended in another state."}, "notes": ["The moments are spins alone, and a site's is that within a sphere whose radius is about 0.4 of its atom's shortest bond.", "A label such as Nd1 counts that element's sites, in the structure's order.", "The values with spin–orbit coupling rest on a further run, with no atom moved and the spins started along c. All the others leave it out. That run, and the one without it on the same k-points, are VASP's in r²SCAN, since our DFT code can't add it with our PAW files that hold 4f electrons in the core. VASP's hold them there too.", "Nd is calculated as trivalent, with its 4f electrons held in the core, so their moment and levels are left out. Its PAW file is pslibrary's, regenerated with an added f projector that was set by agreement with VASP.", "Nd is really divalent in salts such as its diiodide, but is held trivalent here. So this crystal may really lie above a mixture that holds Nd²⁺.", "The ground state's values with spin–orbit coupling are our DFT code's without it, plus the changes that VASP finds in r²SCAN, since our DFT code can't add it with our PAW files that hold 4f electrons in the core."], "caution": "Some of these results are doubtful; see the notes after them.", "structure": {"cell": {"a": 7.522, "b": 9.318, "c": 9.407, "alpha": 109.95, "beta": 97.37, "gamma": 107.28}, "sites": [["Nd", "2i", 0.0206, 0.6956, 0.9016], ["Nd", "2i", 0.1282, 0.0445, 0.7449], ["Nd", "2i", 0.3817, 0.1511, 0.1918], ["Ir", "1a", 0, 0, 0], ["Br", "2i", 0.0944, 0.3707, 0.8256], ["Br", "2i", 0.1854, 0.7249, 0.6327], ["Br", "2i", 0.2693, 0.0821, 0.4597], ["Br", "2i", 0.3795, 0.479, 0.2817], ["Br", "2i", 0.4456, 0.8203, 0.0832]], "relaxed_in": "r²SCAN+rVV10", "starting_structure": "a guess, made by putting other elements into another crystal's structure, and relaxing or resizing it with learned potentials"}, "values": {"magnetic_order_without_4f_moments": "ferromagnetic", "kind_of_order_is_decided_in_this_method": false, "net_moment_without_4f_moments_μB_per_formula_unit": 1.0, "magnetisation_without_4f_moments_T": 0.02, "site_moments_without_4f_moments_μB": {"Nd1": 0.05, "Nd2": 0.05, "Nd3": 0.05, "Ir": -0.04}, "with_spin_orbit": {"net_spin_moment_without_4f_moments_μB_per_formula_unit": 0.9}, "without_it_on_the_same_k_points": {"net_spin_moment_without_4f_moments_μB_per_formula_unit": 1.0}, "list_of_orders": [{"order": "parallel spins", "energy_meV_per_magnetic_atom": 0}, {"order": "no moments", "energy_meV_per_magnetic_atom": 12.1}]}, "ground_state": {"method": "r²SCAN+rVV10", "program": "our DFT code", "energy_above_hull_meV_per_atom": 2}, "notes_on_the_results": {"notes": ["By their coarse meshes of k-points, the list's energies can be several meV off.", "Its only moments lie outside the 4f shells of Nd. The real crystal's order would be set by the 4f moments, which are left out.", "The magnetic order is undecided, since a rougher run with opposed spins, which are slight within the atomic spheres, ended near or below parallel spins and wasn't followed up. The values are for the lowest of the other states. The pairs that Br bridges at over 140° are Nd–Br–Nd at 6.06 Å (173 to 175°) and 6.14 Å (177°), all parallel.", "No state is clearly lower than this one, of those found from ten collinear starts. The list's distances and energies, per Nd or Ir atom, are from rougher runs with fewer k-points, on the structure relaxed from parallel spins. With the two compared states relaxed and with the full k-points, the best other state lies 11.0 meV per Nd or Ir atom higher. One rougher run, whose opposed spins are slight within the atomic spheres, ended 0.1 meV per Nd or Ir atom below parallel spins, and isn't counted among the other states. So parallel spins may lead by less or not at all.", "The ground state's band edges weren't searched for again with spin–orbit coupling, so its gap with that may be too wide.", "In r²SCAN+rVV10, a gap as narrow as this crystal's is often half the real one, or less."]}}